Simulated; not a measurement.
{"material": "amorphous Ta₃₄Zr₃₀Y₂₀Sc₁₆ oxide", "nominal_atomic_percent": {"O": 66.56, "Sc": 5.35, "Ta": 11.37, "Y": 6.69, "Zr": 10.03}, "how_its_cells_were_made": "The learned potential PET-MAD-S 1.6 cooled 6 melts of about 100 atoms (starting temperature 4300 to 4500 K) at 95 to 99 K/ps, with its pressure corrected to DFT's, to 45% of their starting temperature, and then to 300 K in a few ps. VASP, in r²SCAN+rVV10 without spin, then relaxed each glass's atoms and volume at 0 K. Springs kept the hot anions from pairing. So fast a quench leaves more disorder than a real glass has, and the composition may really crystallise or unmix.", "cell": "Number 6 of 6. One cell's values scatter about the glass's.", "atoms_in_the_cell": {"O": 64, "Sc": 5, "Ta": 11, "Y": 6, "Zr": 10}, "structure": {"method": "A learned potential's quench, last relaxed in r²SCAN+rVV10 by our DFT code.", "cubic_cell_side_angstrom": 11.019, "positions_angstrom": {"O": [[1.52, 9.06, 7.54], [2.86, 7.52, 10.06], [8.29, 9.41, 5.27], [5.61, 3.74, 9.37], [7.72, 0.55, 1.76], [5.36, 6.98, 4.57], [3.56, 7.78, 6.49], [10.27, 10.45, 7.09], [9.37, 1.26, 10.37], [8.71, 1.66, 7.57], [5.39, 10.17, 6.44], [2.99, 10.56, 6.05], [10.48, 7.24, 7.23], [0.26, 7.83, 10.18], [8.49, 9.13, 8.46], [11.01, 0.02, 2.66], [8.59, 3.85, 9.55], [3.78, 9.54, 0.5], [9.43, 9.73, 0.31], [1.16, 1.13, 7.48], [4.44, 2.15, 4.81], [1.95, 0.43, 0.31], [2.91, 8.37, 3.27], [0.57, 9.48, 4.84], [4.96, 6.85, 1.69], [8.86, 8.52, 2.74], [6.83, 3.44, 3.54], [10.73, 4.84, 10.39], [0.39, 10.52, 9.59], [9.74, 5.75, 4.2], [0.23, 7.84, 3.1], [5.01, 2.49, 1.77], [1.26, 5.72, 8.47], [7.16, 6.92, 7.14], [7.72, 3.82, 5.98], [8.74, 6.44, 0.95], [1.18, 6.55, 5.17], [4.05, 1.87, 10.54], [5.34, 10.49, 3.1], [6.79, 1.85, 10.84], [0.95, 9.26, 1.21], [0.42, 2.45, 9.59], [5.16, 4.51, 5.95], [3.33, 10.35, 8.94], [6.8, 8.98, 10.5], [3.0, 3.02, 7.95], [11.0, 2.26, 1.37], [3.24, 4.63, 0.04], [9.29, 2.14, 3.94], [4.24, 5.67, 8.01], [0.69, 1.09, 4.97], [8.74, 3.7, 1.09], [8.75, 6.5, 9.32], [2.91, 5.43, 3.27], [6.75, 0.95, 5.03], [7.02, 0.26, 8.93], [0.71, 6.19, 1.38], [5.87, 2.36, 7.27], [10.34, 4.22, 6.8], [6.39, 4.41, 0.74], [2.69, 10.99, 3.28], [5.35, 8.29, 8.35], [6.46, 6.38, 10.11], [0.42, 3.7, 3.78]], "Sc": [[10.53, 8.84, 8.58], [1.62, 7.04, 6.96], [10.38, 1.07, 8.45], [10.93, 0.15, 0.56], [1.57, 6.01, 10.54]], "Ta": [[3.94, 9.41, 7.42], [7.3, 7.75, 8.87], [4.05, 6.88, 3.24], [11.0, 1.86, 3.41], [10.17, 3.1, 10.87], [6.24, 2.84, 5.2], [4.56, 3.84, 7.73], [4.7, 3.51, 0.14], [7.9, 5.28, 10.86], [1.39, 9.58, 3.1], [1.01, 10.72, 6.32]], "Y": [[3.9, 0.46, 1.4], [2.34, 1.41, 9.32], [7.74, 10.77, 6.83], [4.86, 7.82, 10.81], [9.83, 7.91, 4.85], [7.52, 10.07, 3.38]], "Zr": [[9.46, 4.03, 5.08], [5.3, 6.58, 6.54], [10.17, 7.91, 1.28], [4.54, 0.21, 4.75], [7.22, 2.27, 8.86], [7.15, 2.54, 1.76], [7.74, 10.78, 10.79], [0.86, 5.74, 3.38], [10.33, 5.45, 8.32], [2.02, 9.33, 10.42]]}}, "density": {"method": "The volume that VASP's r²SCAN+rVV10 gave after the learned potential's quench.", "known_error": "It was 4% from the measured density (root mean square) in 45 oxide glasses and dense films.", "g_per_cm3": 5.81}, "thermal_conductivity": {"method": "Calculated by the harmonic theory of Allen and Feldman, in r²SCAN+rVV10 without spin, by our plane-wave PAW DFT code. That relaxed the cell's atoms again at its volume, to 0.003 eV/Å, and found its force constants by perturbation theory, at 500 eV and Γ. They were interpolated to 4×4×4 wavevectors, with the long-ranged forces of the Born charges. A mode's diffusivity sums its couplings to the others by the heat flux, and we gave that sum's delta function a Gaussian's standard deviation of 1.1 meV, which is four spacings of the lower half of the modes. The modes have Bose–Einstein statistics, and the structure is frozen at every temperature. Anharmonicity, the long free paths of sound waves, any electrons' heat and a film's interfaces are left out.", "known_error": "It usually reads low, and it failed its check on films. For about 55 bulk oxide glasses at room temperature, it gave a median 0.8 of the measured value, and 0.65 to 1.1 for eight in ten. About a quarter of those were measured as diffusivities, which we multiplied by our own heat capacities. For 19 oxide and nitride films the median was 0.8 too, but that range was 0.5 to 1.6, and it predicted the changes between one laboratory's films no better than assuming none. In–Zn and In–Ga–Zn oxides read 0.45 to 0.75, and no oxide of Hf or Zr could be checked. Other temperatures are nearly unchecked, and the cold values can be much lower still, as Si₃N₄'s was at 100 K.", "at_300_k_w_per_m_k": 0.731, "along_x_y_and_z_at_300_k_w_per_m_k": [0.711, 0.733, 0.75], "by_temperature_w_per_m_k": {"100 K": 0.357, "150 K": 0.496, "200 K": 0.6, "250 K": 0.676, "300 K": 0.731, "400 K": 0.801, "500 K": 0.841, "600 K": 0.866}}, "dielectric_response": {"method": "Perturbation theory in r²SCAN+rVV10 by our DFT code, on a shifted 2×2×2 mesh, with the ions' part from the harmonic modes at Γ. One soft mode can dominate that part in a cell.", "known_error": "These weren't themselves checked against measurements. In 356 oxide cells both constants were a median 2% above those of a method in VASP, whose static constant erred by about 25% against measured oxides. That one was 1.6 to 1.8 times too high for five of nine films with much La or Zr, and only 0.4 to 0.6 of the four highest measured constants, those of Nb₂O₅, SrTa₂O₆, LaLuO₃ and a bismuth borate.", "electronic_dielectric_constant": 4.07, "static_dielectric_constant": 17.0, "mean_born_charges_e": {"O": -2.4, "Sc": 3.72, "Ta": 5.69, "Y": 3.97, "Zr": 4.89}}, "run_times": ["r²SCAN+rVV10 relaxation, perturbation theory with a field and Allen–Feldman sums in our DFT code (96 atoms): 511 s on 16 vCPUs (AMD EPYC)."]}